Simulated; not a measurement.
{"formula": "K2CaThO4", "space_group": "P2/m", "property": "band gap", "method": {"name": "HSE06, without phonons or spin–orbit coupling, but for the values that name the coupling", "program": "dft", "known_error": "In our tests on crystals other than halides to which it gave 4 to 6 eV, HSE06 missed 14 measured band gaps by 0.4 eV on average, nearly always too narrow, and 28 edges of absorption by as much, either way."}, "notes": ["The change that spin–orbit coupling makes to the gap is from HSE06 made self-consistent with it.", "Coordinates of k are in the reciprocal axes of the conventional cell."], "values": {"band_gap_eV": 4.96, "gap_type": "indirect", "valence_top_at": "zone-boundary point k = (0.5, 0.5, −0.5)", "conduction_bottom_at": "Γ", "least_direct_gap_eV": 5.07, "least_direct_gap_at": "Γ", "band_gap_with_spin_orbit_eV": 4.81, "least_direct_gap_with_spin_orbit_eV": 4.97}, "structure": {"cell": {"a": 6.128, "b": 3.638, "c": 6.533, "beta": 108.14}, "sites": [["K", "1a", 0, 0, 0], ["K", "1e", 0.5, 0.5, 0], ["Ca", "1f", 0, 0.5, 0.5], ["Th", "1g", 0.5, 0, 0.5], ["O", "2m", 0.2442, 0, 0.6888], ["O", "2n", 0.2798, 0.5, 0.3077]], "relaxed_in": "r²SCAN", "starting_structure": "a calculated one from the Alexandria database"}, "ground_state": {"method": "r²SCAN", "program": "dft", "energy_above_hull_meV_per_atom": 22, "band_gap_eV": 4.06, "band_gap_with_spin_orbit_eV": 3.93, "magnetic_order": "none"}, "run_times": {"this_property": ["HSE06 single point with band energies, 2 runs (8 atoms, 45 k-points): 5 s (bands at 1 k-point) and 12 s (bands at 7 k-points) on 16 vCPUs.", "HSE06+SOC single point with band energies (8 atoms, 45 k-points, bands at 1 k-point): 38 s on 16 vCPUs (Intel Xeon).", "Together these used 15 vCPU-minutes."]}}